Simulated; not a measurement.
{"formula": "SrCO3", "space_group": "Pnma", "property": "Seebeck coefficient against doping and temperature", "of": {"carriers": "holes"}, "method": {"name": "Boltzmann equation at a constant relaxation time, on HSE06's bands with spin–orbit coupling, as our own script fitted them to its levels and r²SCAN's", "program": "The DFT code and BoltzTraP2 26.3.1", "known_error": "In our only tests with gaps over 1 eV in r²SCAN, on three oxides and TiCoSb, whose gaps reach 2.2 eV, it fell short of all 14 measured coefficients, typically by a third. Our checks add no k-points between the lines that a note describes, so a value can occasionally be off by several times what they show, above all where many bands cross near an edge, as in a supercell."}, "notes": ["Each mass is that of one parabolic band with as many holes and the same conductivity or Seebeck coefficient.", "While one sign of carrier conducts, the coefficient depends on how the relaxation time changes with energy, and not on its length. The second set of values has scattering in proportion to the density of states, which in doped crystals missed measurements by more, nearly always falling short, and sometimes had the wrong sign.", "Doping only moves the Fermi level in the static crystal's bands, which is crude at 10²¹ per cm³. Phonon drag and polarons are left out, and whether the crystal can be so doped or so heated isn't calculated.", "The remaining notes are on the crystal's structure and ground state.", "The gap in r²SCAN is typically 20 to 30% too narrow, by our tests."], "caution": "Some of these results are doubtful; see the notes after them.", "structure": {"cell": {"a": 5.987, "b": 5.114, "c": 8.434}, "sites": [["Sr", "4c", 0.2434, 0.25, 0.0837], ["C", "4c", 0.087, 0.25, 0.7416], ["O", "4c", 0.0963, 0.25, 0.5894], ["O", "8d", 0.0876, 0.0321, 0.8183]], "relaxed_in": "r²SCAN", "starting_structure": "a measured one from the Crystallography Open Database"}, "values": {"net_doping_per_cm3": [1e+18, 1e+19, 1e+20, 1e+21], "seebeck_coefficient_microvolt_per_K": {"300 K": [703, 505, 308, 124], "600 K": [774, 575, 377, 183], "900 K": [810, 611, 413, 216]}, "seebeck_coefficient_with_scattering_by_density_of_states_microvolt_per_K": {"300 K": [667, 469, 274, 104], "600 K": [747, 548, 351, 160], "900 K": [784, 586, 387, 191]}, "seebeck_coefficient_by_axis_microvolt_per_K": {"a": {"300 K": [654, 456, 259, 90], "600 K": [786, 588, 393, 226], "900 K": [875, 677, 480, 294]}, "b": {"300 K": [706, 507, 311, 126], "600 K": [776, 578, 380, 185], "900 K": [810, 612, 414, 216]}, "c": {"300 K": [702, 504, 307, 123], "600 K": [770, 571, 373, 178], "900 K": [805, 606, 408, 211]}}, "conductivity_over_relaxation_time_1e18_per_ohm_m_s": {"300 K": [0.012, 0.12, 1.2, 11], "600 K": [0.01, 0.1, 1.0, 9.8], "900 K": [0.0091, 0.091, 0.9, 8.6]}, "conductivity_over_relaxation_time_by_axis_1e18_per_ohm_m_s": {"a": {"300 K": [0.00077, 0.0077, 0.073, 0.45], "600 K": [0.00054, 0.0054, 0.053, 0.48], "900 K": [0.00057, 0.0057, 0.057, 0.58]}, "b": {"300 K": [0.02, 0.2, 2.0, 19], "600 K": [0.018, 0.18, 1.8, 17], "900 K": [0.016, 0.16, 1.6, 15]}, "c": {"300 K": [0.015, 0.15, 1.5, 14], "600 K": [0.013, 0.13, 1.3, 12], "900 K": [0.011, 0.11, 1.1, 10]}}, "fermi_level_below_the_valence_band_top_eV": {"300 K": [-0.15, -0.09, -0.03, 0.05], "600 K": [-0.35, -0.23, -0.11, 0.02], "900 K": [-0.57, -0.4, -0.22, -0.02]}, "conductivity_mass_in_electron_masses": {"300 K": [2.3, 2.4, 2.4, 2.6], "600 K": [2.7, 2.7, 2.7, 2.9], "900 K": [3.1, 3.1, 3.1, 3.3]}, "seebeck_mass_in_electron_masses": {"300 K": [5.1, 5.1, 5.0, 4.7], "600 K": [4.4, 4.4, 4.4, 4.1], "900 K": [3.9, 3.9, 3.8, 3.7]}, "highest_power_factor_over_relaxation_time_1e10_W_per_m_K2_s": {"300 K": 18, "600 K": 33, "900 K": 40}, "doping_at_that_power_factor_per_cm3": {"300 K": 6e+20, "600 K": 1e+21, "900 K": 1e+21}, "seebeck_coefficient_at_that_power_factor_microvolt_per_K": {"300 K": 161, "600 K": 183, "900 K": 216}, "gap_of_these_bands_eV": 6.44}, "ground_state": {"method": "r²SCAN", "program": "dft", "energy_above_hull_meV_per_atom": 0, "magnetic_order": "none"}, "notes_on_the_results": {"notes": ["The bands are r²SCAN's, corrected by a fit to HSE06's own levels at 38 k-points. Near the edges the fit misses a point that is left out of it by about 3 meV, on average.", "The bands have a gap of 6.44 eV, against a gap of 5.14 eV in r²SCAN with spin–orbit coupling.", "Within 0.3 eV of their top, the valence bands have maxima at the zone-boundary point k = (0.5, 0, 0) (one valley, shared by 2 bands), at the zone-boundary point k = (0, 0, 0.5) (one valley, 0.14 eV lower), at a point near k = (0.02, 0, 0.31) (2 valleys, 0.21 eV lower) and at the zone-boundary point k = (0.5, 0, 0.5) (one valley, 0.28 eV lower). Here k is in the reciprocal axes of the conventional cell. Valleys with a barrier of under 15 meV between them count as one. Where two bands cross, the interpolation can make the crossing look like a valley.", "The sums count the calculated bands' states within 1.2 eV of the band edges, with BoltzTraP2's limit on the Fermi function's argument (fd._FD_XMAX) set to 60. For the second set, our script finds the mean squared velocity at each energy in bins of 0.005 meV, on up to eight randomly shifted k-meshes.", "BoltzTraP2 interpolated the bands from 279 k-points that symmetry leaves distinct, and misses further points near the edges by about 1 meV. The crystal's lattice planes lie up to 8.4 Å apart, so each k-point near a band edge was put on a line of 16 across the zone, at right angles to those planes. As a check, the sums were repeated with lines of half as many, and with a Fourier series that is smoother from one line to the next, each time with other random shifts. That changes the given tables of Seebeck coefficients and conductivities by 5% or less, with a coefficient's size taken as at least 86 μV/K and at most 500.", "The values without an axis are for grains of all orientations side by side. It can conduct under 5% as well along a as it does at best, so the coefficient there is of little use.", "The highest power factor is sought among the dopings of 10¹⁷ to 10²¹ per cm³ that give the coefficient the carriers' own sign, and leave the Fermi level within 0.5 eV of the gap. At 600 and 900 K it is still rising at one of those limits."]}, "run_times": {"this_property": ["r²SCAN+SOC single point with band energies, 6 runs (20 atoms, 36 k-points): from 8 s (bands at 6 k-points) to 68 s (bands at 90 k-points) on 16 vCPUs, summing to 3.0 min.", "Gaussian-process model of a hybrid's correction to the bands, 3 runs: 1 s each on 4 vCPUs (Intel Xeon), summing to 3 s.", "HSE06+SOC single point with band energies, 2 runs (20 atoms, 18 k-points, light settings): 3.2 min (bands at 18 k-points) and 3.8 min (bands at 12 k-points) on 16 vCPUs (AMD EPYC).", "BoltzTraP2, band interpolation and Boltzmann transport, 3 runs (20 atoms, 12 bands): from 21 s (145 irreducible k-points) to 26 s (279 irreducible k-points) on 4 vCPUs (AMD EPYC), summing to 71 s.", "BoltzTraP2, band interpolation and search for valleys (20 atoms, 12 bands, 105 irreducible k-points): 3 s on 4 vCPUs (AMD EPYC).", "Together these used 2.8 vCPU-hours."]}}